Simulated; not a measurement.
{"formula": "TiTa2V2B6", "space_group": "Cmmm", "property": "orbital make-up of the electronic states", "method": {"name": "r²SCAN, with Löwdin's projections of the states", "program": "our DFT code", "known_error": "In our tests on 61 crystals, our DFT code and VASP agreed within 0.05 eV on a centre and 1 point on a share nine times in ten, but another choice of orbitals often changes a share by 10 to 60% of itself, and typically moves a centre by 0.1 eV, or by 0.3 for an early metal's d and 0.7 for a metal's p."}, "notes": ["Our DFT code projects the states on free atoms' orbitals, made orthogonal by Löwdin's method, and our own script averages over energy, so counts and shares are approximate.", "A shell's centre is the mean energy of the middle 80% of its filled states, over all its element's atoms, and its marks are the means around their 10% and 90% points. Its count includes its share of the bonds, so a formally empty shell has one too.", "Energies are from the Fermi level, and states are counted down to −17 eV. A shell may have gaps between its marks, so its centre is a mean and needn't be a level. Weight in a distant band can pull a mark far out, and the centre too.", "Densities of states are of both spins, and are converged to about 5%, except beside narrow peaks and in dips. Those at the Fermi level are averaged over about 0.1 eV, so beside a steep edge they take in its tail.", "The rest of the states lies in shells that aren't named, such as most elements' outer s, or in no orbital, as between the atoms. Most metals' empty p shells aren't projected on, so their neighbours' counts and shares take in part of that weight.", "These states are calculated without spin–orbit coupling, which would split Ta 5d."], "structure": {"cell": {"a": 3.056, "b": 22.009, "c": 3.177}, "sites": [["Ti", "2a", 0, 0, 0], ["Ta", "4j", 0, 0.1912, 0.5], ["V", "4i", 0, 0.3877, 0], ["B", "4i", 0, 0.2731, 0], ["B", "4j", 0, 0.0822, 0.5], ["B", "4j", 0, 0.4601, 0.5]], "relaxed_in": "r²SCAN", "starting_structure": "a calculated one from the Open Quantum Materials Database"}, "values": {"filled_shells": {"Ti 3d": {"electrons_per_atom": 2.9, "centre_eV": -3.17, "lower_mark_eV": -8.2, "upper_mark_eV": -0.9}, "Ta 5d": {"electrons_per_atom": 4.0, "centre_eV": -3.54, "lower_mark_eV": -7.9, "upper_mark_eV": -1.1}, "V 3d": {"electrons_per_atom": 3.9, "centre_eV": -2.46, "lower_mark_eV": -5.7, "upper_mark_eV": -0.7}, "B 2p": {"electrons_per_atom": 2.6, "centre_eV": -4.88, "lower_mark_eV": -9.4, "upper_mark_eV": -2.4}}, "states_at_the_fermi_level_per_eV_per_atom": 0.2, "mean_states_per_eV_per_atom_in_ranges_from_the_fermi_level": {"−1.5 to 0 eV": 0.27, "−0.3 to 0 eV": 0.18, "0 to 0.3 eV": 0.25, "0 to 1.5 eV": 0.4}, "shares_at_the_fermi_level_percent": {"V 3d": 54, "Ta 5d": 20, "Ti 3d": 13, "B 2p": 10, "the rest": 3}, "states_at_the_fermi_level_per_eV_per_atom_of_its_element": {"Ti 3d": 0.28, "Ta 5d": 0.22, "V 3d": 0.6, "B 2p": 0.037}}, "ground_state": {"method": "r²SCAN", "program": "our DFT code", "energy_above_hull_meV_per_atom": 31, "magnetic_order": "none"}, "notes_on_the_results": {"notes": ["Within 1.5 eV of the Fermi level the density of states, per eV and atom and averaged over about 0.1 eV, is highest (0.61) at the upper end of that range. Within 1.5 eV of the Fermi level it is lowest (0.17) at −0.30 eV."]}, "run_times": {"this_property": ["Our DFT code, r²SCAN single point with density of states (11 atoms, 1,584 k-points, 10,164-point k-mesh for the density of states): 44 s on 16 vCPUs (AMD EPYC)."]}}